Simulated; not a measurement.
{"formula": "Cu3Zn5", "space_group": "P4/mmm", "property": "relaxed structure and formation energy", "method": {"name": "r²SCAN", "program": "dft", "known_error": "On alloys and other crystals with few anions or none in our tests, it missed measured formation enthalpies by 0.05 eV per atom and volumes by 1.5% on average. Its competing phases and elements may have used any of our builds. Put on one zero, their energies agreed within 0.13 meV per atom in nine of ten, but about one magnetic run in fifty ended in another state."}, "notes": ["A learned potential took the relaxation's first steps, and DFT finished it. No distortion of lower symmetry was looked for, except any that an order of spins or orbitals brings, so the crystal may be unstable against one.", "The hull is built from a list of measured and predicted phases of these elements, in the same method. Most of those were relaxed by a learned potential and then loosely by DFT, which in a few left the potential's cell as it was.", "In our tests the cohesive energies of 22 transition metals missed by 0.4 eV per atom on average, and a compound carries its elements' errors in proportion.", "The states at the Fermi level are averaged over about 0.1 eV.", "A label such as Cu1 counts that element's sites, in the structure's order.", "The formation energy is relative to fcc Cu and hcp Zn.", "Our list of phases has no other structure of this formula, so none was compared."], "values": {"formation_energy_eV_per_atom": -0.083, "energy_above_hull_meV_per_atom": 41, "cohesive_energy_eV_per_atom": 2.46, "band_gap_eV": 0.0, "states_at_fermi_level_per_eV_per_atom": 0.22, "unenhanced_sommerfeld_coefficient_mJ_per_K2_per_mol_of_atoms": 0.51, "density_g_per_cm3": 8.39, "volume_Å3_per_atom": 12.8, "magnetic_order": "none", "dimensions_of_bonding": 3, "is_polar": false, "nearest_neighbours_Å": {"Cu–Zn": 2.53}, "neighbours": {"Cu1": "10 Zn (8 at 2.53 and 2 at 3.03 Å) and 4 Cu at 2.95 Å", "Cu2": "8 Zn at 2.53 Å and 5 Cu (1 at 2.86 and 4 at 2.95 Å)", "Zn1": "8 Cu at 2.53 Å and 6 Zn (2 at 2.86 and 4 at 2.95 Å)", "Zn2": "5 Cu (4 at 2.53 and 1 at 3.03 Å) and 9 Zn (4 at 2.63, 1 at 2.86 and 4 at 2.95 Å)", "Zn3": "4 Cu at 2.53 Å and 9 Zn (4 at 2.63, 1 at 2.85 and 4 at 2.95 Å)"}, "lowest_mixture_of_other_formulas": [{"formula": "Cu5Zn8", "space_group": "I-43m", "share_of_atoms": 0.833, "formation_energy_eV_per_atom": -0.126, "structure_is_from": "the Materials Project"}, {"formula": "Cu17Zn35", "space_group": "P1", "share_of_atoms": 0.167, "formation_energy_eV_per_atom": -0.115, "structure_is_from": "the Materials Project"}], "energy_above_that_mixture_meV_per_atom": 41}, "structure": {"cell": {"a": 2.948, "c": 11.782}, "sites": [["Cu", "1a", 0, 0, 0], ["Cu", "2h", 0.5, 0.5, 0.3786], ["Zn", "1b", 0, 0, 0.5], ["Zn", "2g", 0, 0, 0.2571], ["Zn", "2h", 0.5, 0.5, 0.1211]], "relaxed_in": "r²SCAN", "before_relaxation": {"source": "a calculated one from the Alexandria database", "space_group": "P4/mmm", "cell": {"a": 2.989, "c": 12.013}, "sites": [["Cu", "1a", 0, 0, 0], ["Cu", "2h", 0.5, 0.5, 0.3794], ["Zn", "1b", 0, 0, 0.5], ["Zn", "2g", 0, 0, 0.2585], ["Zn", "2h", 0.5, 0.5, 0.1216]]}}, "notes_on_the_results": {"notes": ["The relaxed crystal is itself among the listed phases, one from Alexandria.", "No lower state came from starting with parallel spins."]}, "run_times": {"relaxation_and_ground_state": ["The learned potential PET-MAD, first guess at the structure, which DFT may not use (8 atoms): 15 s on 4 vCPUs (Intel Xeon).", "r²SCAN single point, 5 runs (8 atoms): from 4 s (288 k-points, light settings) to 14 s (864 k-points) on 4 vCPUs (AMD EPYC), summing to 45 s.", "r²SCAN relaxation (8 atoms, 392 k-points, 9 steps): 18 s on 4 vCPUs (AMD EPYC).", "r²SCAN relaxation (8 atoms, 864 k-points, 4 steps): 9 s on 16 vCPUs (AMD EPYC).", "r²SCAN single point with band energies (8 atoms, 484 k-points, bands at 207 k-points): 24 s on 4 vCPUs (AMD EPYC).", "Together these used 9.2 vCPU-minutes."]}}